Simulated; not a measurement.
{"formula": "CaMo2O7", "space_group": "P2_1", "property": "relaxed structure and formation energy", "method": {"name": "r²SCAN", "program": "dft", "known_error": "On oxides and halides in our tests, it missed measured formation enthalpies by 0.07 eV per atom and volumes by 1% on average. Its competing phases and elements may have used one too. Put on one zero, their energies agreed within 0.13 meV per atom in nine of ten, but about one magnetic run in fifty ended in another state."}, "notes": ["The hull is built from a list of measured and predicted phases of these elements, in the same method. Most of those were relaxed by a learned potential and then loosely by DFT, which in a few left the potential's cell as it was.", "In our tests the cohesive energies of 22 transition metals missed by 0.4 eV per atom on average, and a compound carries its elements' errors in proportion.", "A label such as Mo1 counts that element's sites, in the structure's order.", "The formation energy is relative to fcc Ca, bcc Mo and O₂ molecules.", "In a wide-gap oxide of Ti, V, Nb, Ta, Mo or W, the gap in r²SCAN is typically 0 to 15% below the measured edge of absorption, by our tests."], "caution": "Some of these results are doubtful; see the notes after them.", "values": {"formation_energy_eV_per_atom": -2.383, "energy_above_hull_meV_per_atom": 98, "cohesive_energy_eV_per_atom": 5.71, "band_gap_eV": 4.0, "gap_is_direct": false, "least_direct_gap_eV": 4.02, "density_g_per_cm3": 3.08, "volume_Å3_per_atom": 18.52, "magnetic_order": "none", "dimensions_of_bonding": 3, "is_polar": true, "nearest_neighbours_Å": {"Mo–O": 1.7, "Ca–O": 2.27}, "neighbours": {"Ca": "7 O at 2.27 to 2.67 Å [CaO₇ pentagonal bipyramid]", "Mo1 and Mo2": "4 O at 1.70 to 1.92 Å [MoO₄ tetrahedron, uneven bonds, angles 102 to 114°]", "O1, O2 and O6": "1 Mo at 1.73 to 1.75 Å and 1 Ca at 2.27 to 2.43 Å", "O3 and O4": "1 Mo at 1.75 Å and 2 Ca at 2.37 to 2.67 Å", "O5": "1 Mo at 1.70 Å", "O7": "2 Mo at 1.85 and 1.92 Å (136° apart)"}, "shortest_distances_of_other_pairs_Å": {"Ca–Mo": 3.31, "Mo–Mo": 3.5}, "lowest_mixture_of_other_formulas": [{"formula": "CaMoO4", "space_group": "I4_1/a", "share_of_atoms": 0.6, "formation_energy_eV_per_atom": -2.755, "structure_is_from": "the Materials Project"}, {"formula": "MoO3", "space_group": "P2_1/c", "share_of_atoms": 0.4, "formation_energy_eV_per_atom": -2.069, "structure_is_from": "the Materials Project"}], "energy_above_that_mixture_meV_per_atom": 98}, "structure": {"cell": {"a": 6.99, "b": 7.333, "c": 7.359, "beta": 100.93}, "sites": [["Ca", "2a", 0.1264, 0, 0.0391], ["Mo", "2a", 0.2429, 0.1082, 0.5648], ["Mo", "2a", 0.3541, 0.5095, 0.0878], ["O", "2a", 0.1019, 0.0457, 0.7267], ["O", "2a", 0.1699, 0.9959, 0.3533], ["O", "2a", 0.1865, 0.6843, 0.012], ["O", "2a", 0.2056, 0.3163, 0.0663], ["O", "2a", 0.2274, 0.3369, 0.5315], ["O", "2a", 0.4765, 0.9905, 0.0546], ["O", "2a", 0.4925, 0.548, 0.3247]], "relaxed_in": "r²SCAN", "before_relaxation": {"source": "a calculated one from the Alexandria database", "space_group": "P2_1", "cell": {"a": 7.133, "b": 7.495, "c": 7.492, "beta": 101.16}, "sites": [["Ca", "2a", 0.131, 0, 0.0357], ["Mo", "2a", 0.2472, 0.0943, 0.5646], ["Mo", "2a", 0.3512, 0.5064, 0.0892], ["O", "2a", 0.1071, 0.0231, 0.7231], ["O", "2a", 0.1713, 0.995, 0.3466], ["O", "2a", 0.1863, 0.6842, 0.0223], ["O", "2a", 0.2017, 0.3148, 0.0568], ["O", "2a", 0.231, 0.3234, 0.545], ["O", "2a", 0.4788, 0.9964, 0.0522], ["O", "2a", 0.4885, 0.5323, 0.3287]]}}, "notes_on_the_results": {"notes": ["A learned potential took the relaxation's first steps, and DFT finished it. Its relaxation looked for no distortion of lower symmetry, except any that an order of spins or orbitals brings. A separate calculation of its harmonic phonons, in the same method, gave an imaginary mode. That may mean that the crystal would distort at 0 K. These values are for the structure as given.", "Through its 7 O, Ca shares edges with 2 Ca and 1 Mo, and corners with 5 Mo. Through its 4 O, Mo1 shares corners with 2 Ca and 1 Mo (Mo–O–Mo 136°). Through its 4 O, Mo2 shares an edge with 1 Ca, and corners with 3 Ca and 1 Mo (Mo–O–Mo 136°).", "The MoO₃ in the mixture lies 28 meV per atom below a measured form, which is in space group Pnma (COD 9014987).", "No moments survive from a start with parallel spins.", "The band gap is indirect, from the zone-boundary point k = (0.5, 0, 0) to a point near k = (0.06, 0, 0.28). The least direct gap lies at a point near k = (0.03, 0, 0.26). Here k is in the reciprocal axes of the conventional cell."]}, "run_times": {"relaxation_and_ground_state": ["The learned potential PET-MAD, first guess at the structure, which DFT may not use (20 atoms): 16 s on 4 vCPUs (AMD EPYC).", "r²SCAN single point (20 atoms, 24 k-points, spin-polarised): 23 s on 4 vCPUs (AMD EPYC).", "r²SCAN single point (20 atoms, 120 k-points): 15 s on 16 vCPUs (AMD EPYC).", "r²SCAN relaxation (20 atoms, 24 k-points, 7 steps): 13 s on 16 vCPUs (AMD EPYC).", "r²SCAN single point with band energies, 2 runs (20 atoms, 24 k-points): 12 s (bands at 26 k-points) and 23 s (bands at 74 k-points) on 16 vCPUs (AMD EPYC).", "Together these used 19 vCPU-minutes."]}}